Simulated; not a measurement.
{"formula": "Pt4Sb", "space_group": "Imma", "property": "plasma frequency and Fermi velocity", "method": {"name": "r²SCAN", "program": "The DFT code and BoltzTraP2 26.3.1", "known_error": "In our tests on 28 metals, its plasma frequencies missed the measured ones by 13% in the median and were mostly too high, most of all in the magnets Fe and FeSn, at 1.7 and 2.6 times the measured."}, "notes": ["BoltzTraP2 interpolated the bands from 554 irreducible k-points. The sums over the Fermi surface are at 300 K, without spin–orbit coupling. The plasma frequency is Drude's, unscreened. All electrons are taken to have one mean free path λ, which isn't calculated. Correlations that make electrons heavier are left out."], "values": {"plasma_frequency_eV": 3.41, "rms_fermi_velocity_1e5_m_per_s": 3.93, "resistivity_times_mean_free_path_1e-16_ohm_m2": 18.2, "lowest_plasma_frequency_eV": 2.87, "highest_plasma_frequency_eV": 3.79, "resistivity_times_mean_free_path_along_best_axis_1e-16_ohm_m2": 15.1, "resistivity_times_mean_free_path_along_worst_axis_1e-16_ohm_m2": 24.7}, "structure": {"cell": {"a": 3.814, "b": 5.602, "c": 15.732}, "sites": [["Pt", "4a", 0, 0, 0], ["Pt", "4e", 0, 0.25, 0.406], ["Pt", "8h", 0, 0.0117, 0.1897], ["Sb", "4e", 0, 0.25, 0.6086]], "relaxed_in": "r²SCAN", "starting_structure": "a calculated one from the Alexandria database"}, "ground_state": {"method": "r²SCAN", "program": "dft", "energy_above_hull_meV_per_atom": 114, "magnetic_order": "none"}, "notes_on_the_results": {"notes": ["The plasma frequency is 3.79 eV along b, 3.51 along a and 2.87 along c, with a root mean square of 3.41. On their own k-mesh, these sums have 0.48 states per eV and atom at the Fermi level.", "The resistivity times λ is 15.1 × 10⁻¹⁶ Ω m² along b, 17.3 along a and 24.7 along c, with a harmonic mean of 18.2."]}, "run_times": {"this_property": ["r²SCAN single point with band energies, 5 runs (10 atoms, 288 k-points): from 10 s (bands at 93 k-points) to 27 s (bands at 221 k-points) on 16 vCPUs (Intel Xeon), summing to 92 s.", "BoltzTraP2, band interpolation and Boltzmann transport, 3 runs (10 atoms, 6 bands): from 3 s (93 irreducible k-points) to 4 s (554 irreducible k-points) on 4 vCPUs (AMD EPYC), summing to 11 s.", "Together these used 25 vCPU-minutes."]}}